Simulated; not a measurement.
{"formula": "Cu2HgGeSe3S", "space_group": "Cm", "property": "surface energy and work function", "of": {"face": "(1 1 0)", "terminations": ["half a plane of Hg, with Se at 0.67 Å and Cu at 1.31 Å beneath it as cut", "half a plane of Hg, with Se at 0.70 Å and Cu at 1.38 Å beneath it as cut"]}, "method": {"name": "r²SCAN on a slab", "program": "dft", "known_error": "In our r²SCAN tests, work functions were 0.2 eV too low on average and up to 0.7 (37 faces of 16 crystals), and five elements' mean surface energies within 21% of measurement; compounds' are untested."}, "notes": ["The surface stress is rough: in our test on one face of a metal, it went from 0.8 to 1.9 N/m with the mesh and the thickness.", "The cut leaves half of one plane on each side, and a face that ends in a whole plane can have very different values.", "The cut breaks 5.7 Cu–Se (2.42 to 2.43 Å), 4.3 Hg–Se (2.66 to 2.68 Å) and 1.4 Hg–S (2.62 Å) bonds per nm², for the two new faces together.", "The slab's two sides differ, so its energy and stress are their means, and any pair of numbers is in the order of the terminations.", "The slab is bare and stoichiometric. A learned potential (PET-OMat) chose its cut and starting positions, from which r²SCAN relaxed it, with its middle held. A reconstruction may have been missed, and no other thickness was tried.", "The values leave out spin–orbit coupling.", "The remaining notes are on the crystal's structure and ground state.", "r²SCAN puts Cu's and Ag's filled d levels too high, so such a compound's gap is typically 0.6 to 1.1 eV too narrow, and can close."], "caution": "Some of these results are doubtful; see the notes after them.", "values": {"mean_surface_energy_J_per_m2": 0.38, "work_function_eV": null, "mean_tensile_surface_stress_averaged_over_directions_N_per_m": 0.0, "outer_atoms_move_out_from_slab_middle_A": [{"Hg": -1.01}, {"Hg": -1.0}]}, "structure": {"cell": {"a": 8.075, "b": 8.102, "c": 6.767, "beta": 126.16}, "sites": [["Cu", "4b", 0, 0.2353, 0], ["Hg", "2a", 0.4936, 0, 0.4832], ["Ge", "2a", 0.9997, 0, 0.481], ["Se", "2a", 0.631, 0, 0.2065], ["Se", "4b", 0.1321, 0.2291, 0.7593], ["S", "2a", 0.0923, 0, 0.2219]], "relaxed_in": "r²SCAN", "starting_structure": "a calculated one from the Open Quantum Materials Database", "slab": {"atoms": 48, "thickness_A": 15.2, "surface_cell": {"a": 6.77, "b": 10.59, "gamma": 100.9}}}, "ground_state": {"method": "r²SCAN", "program": "dft", "energy_above_hull_meV_per_atom": 11, "magnetic_order": "none"}, "notes_on_the_results": {"notes": ["The crystal has next to no gap, but the slab has one of 0.39 eV, and its Fermi level is taken at the middle of that. So its levels are unreliable, and aren't given as values.", "Relaxing moves Hg atoms by up to 1.1 Å, so the values are of a face that has rearranged, and may no longer end as it was cut.", "The atoms of so soft a crystal can stay where the learned potential left them, with forces under the limit, so the outer atoms' moves are unsure.", "Another cut of this face gives 0.43 J/m², as the mean of its two sides."]}, "run_times": {"this_property": ["The learned potential PET-OMat, first guess at the structure, which DFT may not use (8 atoms): 8 s on 4 vCPUs (Intel Xeon).", "The learned potential PET-OMat, screening and relaxations of candidate slabs, 3 runs (at most 112 atoms): from 48 s (1 face) to 5.8 min (13 faces) on 16 vCPUs, summing to 8.2 min.", "r²SCAN relaxation in a fixed cell, 5 runs (cell with vacuum): from 1.9 min (24 atoms, 42 k-points, 6 steps) to 4.0 min (48 atoms, 24 k-points, 6 steps) on 16 vCPUs (AMD EPYC), summing to 15 min.", "r²SCAN single point, 8 runs: from 57 s (8 atoms, 1,040 k-points) to 4.2 min (48 atoms, 48 k-points, cell with vacuum) on 16 vCPUs, summing to 21 min.", "r²SCAN single point (8 atoms, 1,200 k-points): 2.2 min on 4 vCPUs (Intel Xeon 6975P-C).", "r²SCAN single point (16 atoms, 624 k-points): 7 s on one H100 GPU.", "r²SCAN single point with band energies, 3 runs (cell with vacuum): from 2.0 min (24 atoms, 100 k-points, bands at 38 k-points) to 4.6 min (48 atoms, 48 k-points, bands at 17 k-points) on 16 vCPUs (AMD EPYC), summing to 11 min.", "Together these used 15 vCPU-hours and 7 s of an H100.", "These runs were for 5 cuts of its faces together."]}}